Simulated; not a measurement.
{"material": "ZrO2 with Zn on 3.12% of the cation sites and compensating vacancies on 1.56% of the O sites, as a (001) film at +2% biaxial strain", "wanted": "its permittivity, stiffness and piezoelectric constants", "series": ["ZrO2 with 1 X on cation sites and 1 anion vacancy, in a cell of 32 formula units, as a (001) film at +2% strain: the element X changes", "ZrO2 with 1 Zn on cation sites and 1 anion vacancy, in a cell of 32 formula units, as a (001) film: the strain changes"], "method": "Plane-wave PAW DFT in our DFT code, at 0 K, in a neutral periodic cell of 32 formula units, Zr31ZnO63, with a smooth cutoff centred at 570 eV (510 in HSE06). Structures were searched with the learned potential PET-MAD, and relaxed on the forces of r²SCAN+rVV10. The cations are in one fixed quasi-random arrangement. Vacancies and guest anions are on the lowest sites that a search of each stress-free phase found. The search for the tetragonal phase leans against forms in which Hf and Zr lose their eighth bond, so such a form can lie lower. The film is a bulk cell with no surfaces, whose plane is held at this strain from the same composition's stress-free polar phase (positive is tensile). It can stretch and shear out of that plane. The other phases are clamped to that plane, each in the lowest of the orientations that fit it best. One that wasn't found may last in an orientation that fits less well. Values in r²SCAN, PBEsol and LDA are each relaxed again in that functional, on its own lattice. Gaps are between the last filled and the first empty level on four k-points that include Γ, after a search for lower electronic states, and HSE06's are on the r²SCAN+rVV10 structures. Optical permittivities and Born charges are by perturbation theory, on k-points that our DFT code refines. The ions' harmonic response, the stiffness and the Berry phases are by finite differences on the k-point (¼, ¼, ¼).", "definitions": "Permittivities are relative and at fixed strain, stiffnesses are at fixed field, and piezoelectric constants are the proper ones. All are those of one domain, with no part from moving walls, hopping defects or a change of phase. Axes 1, 2 and 3 are x, y and z, which lie along or near each cell's a, b and c. In the polar phase a is the long axis, and c points along the polarisation as counted from the fluorite structure. The tetragonal phase has a cell like the fluorite's, and its fourfold axis is that of its largest shift, which is usually a. d33f is along the normal of the film, with the plane across it clamped. A mean is a third of the trace. Stiffnesses are the slopes of the stress in the strained state, and C13 is that of σ3. The effective polar frequency is that at which one vibration with all the Born charges' strength would give the ions' part of the permittivity. The shifts are means along axis 3, for a field or a strain along it, and linearity is tested only there. Coordinations are Hoppe's effective ones.", "known_errors": ["Mean errors of r²SCAN+rVV10 against measurements at room temperature, with marks that were set beforehand: monoclinic and polar fluorites' static permittivity, 17% on 4 values (mark 25%); bulk yttria-stabilised zirconia's static permittivity, 21% on 4 values (mark 20%) and 44% on 1 change with doping, which misses; doped tetragonal and cubic films' static permittivity, 41% on 6 values (mark 25%), which misses; yttria-stabilised zirconia's optical permittivity, 9% on 1 value (mark 10%).", "For HfO2 and its alloys alone, the sizes were off by these amounts: static permittivity −31 to +145% (8 values).", "For ZrO2 and its alloys alone, the sizes were off by these amounts: static permittivity −11 to +27% (6 values); optical permittivity +9% (1 value).", "Laboratories differ by up to about half on these permittivities. Stiffnesses, piezoelectric constants, strained films and uncompensated vacancies weren't checked against measurements.", "Against denser k-meshes, in one or two doped cells, the semilocal permittivities, stiffnesses and e33 moved by 0.2% at most, and the shears' e by under 2%, but the one k-point splits tetragonal HfO2's two equal principal values by up to 6%.", "In 16 polar cells VASP, along our DFT code's patterns of shifts, differed on average by 2.9% in the ions' part of ε33, 3.7% in e33 and 0.6% in C33.", "In 3 doped hafnias, the standard deviation between two or three quasi-random arrangements was 0 to 2% in the monoclinic phase's mean static permittivity, 1 to 5% in the polar one's, 18 to 39% in the tetragonal one's and 7 to 43% in e33.", "In 5 doped zirconias, the standard deviation between two or three quasi-random arrangements was 0 to 1% in the monoclinic phase's mean static permittivity, 1 to 10% in the polar one's, 2 to 7% in the tetragonal one's and 3 to 32% in e33."], "phases": {"polar orthorhombic (Pca2₁)": {"mean_static_permittivity": {"r²SCAN+rVV10": 27.3, "r²SCAN": 28.5, "PBEsol": 28.9, "LDA": 26.6}, "static_permittivity_normal_to_the_film": {"r²SCAN+rVV10": 29.4, "r²SCAN": 30.7, "PBEsol": 30.3, "LDA": 27.8}, "static_permittivity_11_22_33": {"r²SCAN+rVV10": [22.0, 30.6, 29.4], "r²SCAN": [22.2, 32.5, 30.7], "PBEsol": [23.5, 32.8, 30.3], "LDA": [22.3, 29.6, 27.8]}, "mean_optical_permittivity": {"r²SCAN+rVV10": 4.99, "r²SCAN": 4.96, "PBEsol": 5.45, "LDA": 5.44}, "e33_C_per_m2": {"r²SCAN+rVV10": -2.05, "r²SCAN": -1.93, "PBEsol": -1.98, "LDA": -2.14}, "e31_C_per_m2": {"r²SCAN+rVV10": -2.84, "r²SCAN": -3.26, "PBEsol": -2.75, "LDA": -2.11}, "e32_C_per_m2": {"r²SCAN+rVV10": -2.15, "r²SCAN": -2.22, "PBEsol": -2.09, "LDA": -1.91}, "e15_C_per_m2": {"r²SCAN+rVV10": -0.49, "r²SCAN": -0.58, "PBEsol": -0.51, "LDA": -0.37}, "e24_C_per_m2": {"r²SCAN+rVV10": 0.55, "r²SCAN": 0.52, "PBEsol": 0.59, "LDA": 0.61}, "d33f_pm_per_V": {"r²SCAN+rVV10": -6.03, "r²SCAN": -5.74, "PBEsol": -6.06, "LDA": -6.35}, "C11_C22_C33_GPa": {"r²SCAN+rVV10": [243, 348, 342], "r²SCAN": [206, 343, 344], "PBEsol": [239, 335, 330], "LDA": [294, 356, 338]}, "C23_C13_C12_GPa": {"r²SCAN+rVV10": [107, 73, 72], "r²SCAN": [107, 61, 56], "PBEsol": [106, 75, 73], "LDA": [114, 95, 99]}, "C44_C55_C66_GPa": {"r²SCAN+rVV10": [74, 62, 91], "r²SCAN": [72, 51, 83], "PBEsol": [70, 58, 87], "LDA": [75, 71, 99]}, "gap_eV": {"r²SCAN+rVV10": 3.8, "r²SCAN": 3.89, "PBEsol": 3.45, "LDA": 3.38, "HSE06": 5.0}, "lattice_constants_A": {"r²SCAN+rVV10": [5.369, 5.16, 5.037], "r²SCAN": [5.386, 5.171, 5.054], "PBEsol": [5.356, 5.15, 5.023], "LDA": [5.31, 5.114, 4.978]}, "what_explains_them_in_r²SCAN+rVV10": {"angles_deg": [90.0, 89.8, 90.0], "volume_per_cation_site_A3": 34.88, "density_g_per_cm3": 5.803, "by_element": {"Zn": {"coordination": 5.0, "bond_A": 2.084, "bader_charge_e": 1.36, "mean_born_charge_e": 2.39, "shift_against_O_pm_per_MV_per_cm": 0.97, "shift_against_O_pm_per_percent_of_strain": -1.98}, "Zr": {"coordination": 6.5, "bond_A": 2.151, "bader_charge_e": 2.69, "mean_born_charge_e": 5.34, "shift_against_O_pm_per_MV_per_cm": 1.06, "shift_against_O_pm_per_percent_of_strain": -1.42}, "O": {"coordination": 3.3, "bond_A": 2.15, "bader_charge_e": -1.34, "mean_born_charge_e": -2.67}}, "mean_stress_in_the_plane_GPa": 7.5, "anions'_mean_polar_shift_A": 0.244, "vacancies'_and_guest_anions'_sites": [{"what": "anion vacancy", "bonded_sites": ["Zn", "Zr", "Zr"], "nearest_dopant_A": 2.1}], "effective_polar_frequency_per_cm": 282, "ions'_part_of_the_permittivity_33": {"linear": 24.5, "between fields of ±1 MV/cm": 24.5}, "with_the_ions_clamped": {"e33_C_per_m2": 0.57, "C33_GPa": 399}, "ions'_part_of_e33_C_per_m2": {"linear": -2.62, "between strains of ±0.5%": -2.62}}}, "tetragonal (P4₂/nmc)": {"not_found": "It relaxed to a structure nearer to the monoclinic phase. It ended 0.09 Å rms from the pure monoclinic phase, with 0 atoms over 0.7 Å from its sites, and 11% of the way to the tetragonal phase."}, "monoclinic (P2₁/c)": {"orientation": "It has its long axis (when stress-free) in the film's plane and its twofold axis in the film's plane.", "mean_static_permittivity": {"r²SCAN+rVV10": 19.4, "r²SCAN": 19.9, "PBEsol": 20.3, "LDA": 19.2}, "static_permittivity_normal_to_the_film": {"r²SCAN+rVV10": 21.8, "r²SCAN": 22.2, "PBEsol": 22.9, "LDA": 21.6}, "static_permittivity's_principal_values": {"r²SCAN+rVV10": [16.5, 20.0, 21.9], "r²SCAN": [16.9, 20.5, 22.3], "PBEsol": [17.3, 20.8, 22.9], "LDA": [16.3, 19.6, 21.6]}, "mean_optical_permittivity": {"r²SCAN+rVV10": 4.82, "r²SCAN": 4.79, "PBEsol": 5.24, "LDA": 5.22}, "gap_eV": {"r²SCAN+rVV10": 4.18, "r²SCAN": 4.22, "PBEsol": 3.65, "LDA": 3.63, "HSE06": 5.28}, "lattice_constants_A": {"r²SCAN+rVV10": [5.369, 5.16, 5.154], "r²SCAN": [5.386, 5.171, 5.167], "PBEsol": [5.356, 5.15, 5.147], "LDA": [5.31, 5.114, 5.109]}, "what_explains_them_in_r²SCAN+rVV10": {"angles_deg": [89.8, 99.6, 90.0], "volume_per_cation_site_A3": 35.19, "density_g_per_cm3": 5.753, "by_element": {"Zn": {"coordination": 5.3, "bond_A": 2.109, "bader_charge_e": 1.37, "mean_born_charge_e": 2.47, "shift_against_O_pm_per_MV_per_cm": 0.62}, "Zr": {"coordination": 6.6, "bond_A": 2.136, "bader_charge_e": 2.68, "mean_born_charge_e": 5.27, "shift_against_O_pm_per_MV_per_cm": 0.65}, "O": {"coordination": 3.4, "bond_A": 2.138, "bader_charge_e": -1.34, "mean_born_charge_e": -2.63}}, "mean_stress_in_the_plane_GPa": 0.1, "vacancies'_and_guest_anions'_sites": [{"what": "anion vacancy", "bonded_sites": ["Zn", "Zr", "Zr"], "nearest_dopant_A": 2.1}], "effective_polar_frequency_per_cm": 347, "ions'_part_of_the_permittivity_33": {"linear": 16.9, "between fields of ±1 MV/cm": 16.9}}}}, "changes": {"from": "ZrO2 with Zn on 3.12% of the cation sites and compensating vacancies on 1.56% of the O sites, as a (001) film at 0% biaxial strain", "the polar phase's static permittivity normal to the film": {"r²SCAN+rVV10": 1.6, "r²SCAN": 2.2, "PBEsol": 1.8, "LDA": 0.9, "methods_agree_on_the_sign": "yes"}, "the polar phase's e33, in C/m²": {"r²SCAN+rVV10": -0.54, "r²SCAN": -0.62, "PBEsol": -0.56, "LDA": -0.47, "methods_agree_on_the_sign": "yes"}, "the polar phase's d33 with its plane clamped, in pm/V": {"r²SCAN+rVV10": -1.93, "r²SCAN": -2.22, "PBEsol": -2.08, "LDA": -1.82, "methods_agree_on_the_sign": "yes"}}, "r²SCAN+rVV10_structure_of_the_polar_phase": {"cell_A": [[10.738, 0.0, 0.0], [0.0, 10.319, 0.0], [0.036, -0.008, 10.074]], "fractional_positions": {"Zn": "0.9608 0.9762 0.9760", "Zr": "0.9852 0.9933 0.5018; 0.0128 0.7611 0.7552; 0.0147 0.7601 0.2476; 0.9851 0.4905 0.9974; 0.9842 0.4984 0.5045; 0.0144 0.2561 0.7503; 0.0104 0.2663 0.2673; 0.7646 0.9930 0.7478; 0.7722 0.9929 0.2442; 0.7357 0.7564 0.0019; 0.7361 0.7591 0.4991; 0.7646 0.4913 0.7516; 0.7660 0.4941 0.2495; 0.7382 0.2529 0.0008; 0.7339 0.2558 0.4996; 0.4856 0.9909 0.0012; 0.4841 0.9908 0.5018; 0.5149 0.7569 0.7497; 0.5157 0.7587 0.2529; 0.4907 0.4956 0.9989; 0.4851 0.4931 0.4985; 0.5164 0.2578 0.7492; 0.5172 0.2559 0.2506; 0.2600 0.9911 0.7572; 0.2640 0.9899 0.2541; 0.2345 0.7572 0.0021; 0.2331 0.7576 0.5026; 0.2637 0.4970 0.7482; 0.2647 0.4927 0.2481; 0.2542 0.2611 0.9904; 0.2373 0.2562 0.5005", "O": "0.8525 0.8497 0.8647; 0.8888 0.8582 0.6211; 0.8622 0.8617 0.3728; 0.8857 0.8489 0.1216; 0.9318 0.5904 0.8243; 0.8168 0.5940 0.5752; 0.9312 0.5943 0.3263; 0.8170 0.5880 0.0718; 0.8627 0.3559 0.8761; 0.8890 0.3603 0.6258; 0.8626 0.3598 0.3771; 0.8956 0.3570 0.1273; 0.9288 0.0925 0.8104; 0.8153 0.0915 0.5687; 0.9347 0.0947 0.3240; 0.8332 0.0970 0.0740; 0.6078 0.8900 0.8758; 0.6379 0.8896 0.6251; 0.6111 0.8903 0.3765; 0.6404 0.8920 0.1253; 0.6783 0.6526 0.8254; 0.5676 0.6571 0.5721; 0.6822 0.6565 0.3233; 0.5688 0.6572 0.0766; 0.6133 0.3895 0.8748; 0.6391 0.3898 0.6249; 0.6116 0.3900 0.3751; 0.6442 0.3877 0.1252; 0.6791 0.1545 0.8257; 0.5681 0.1552 0.5748; 0.6842 0.1569 0.3211; 0.5700 0.1535 0.0756; 0.3593 0.8612 0.8781; 0.3868 0.8603 0.6286; 0.3620 0.8574 0.3782; 0.3933 0.8604 0.1272; 0.4306 0.5959 0.8250; 0.3190 0.5942 0.5742; 0.4310 0.5913 0.3215; 0.3172 0.5878 0.0723; 0.3673 0.3640 0.8696; 0.3901 0.3591 0.6220; 0.3599 0.3588 0.3714; 0.3968 0.3592 0.1206; 0.4251 0.1006 0.8322; 0.3162 0.0937 0.5792; 0.4311 0.0938 0.3273; 0.3084 0.0931 0.0775; 0.1079 0.8885 0.8844; 0.1366 0.8921 0.6306; 0.1109 0.8893 0.3808; 0.1494 0.8761 0.1376; 0.1801 0.6582 0.8242; 0.0688 0.6576 0.5788; 0.1827 0.6530 0.3289; 0.0722 0.6438 0.0804; 0.1166 0.3917 0.8776; 0.1411 0.3898 0.6262; 0.1110 0.3954 0.3782; 0.1418 0.3555 0.1276; 0.1756 0.1551 0.8347; 0.0679 0.1596 0.5719; 0.1768 0.1551 0.3228"}}, "run_times": ["one phase's search with PET-MAD, and its r²SCAN+rVV10 relaxations in our DFT code, 6 runs (95 atoms): 318 to 1,210 s each on 8 vCPUs (AMD EPYC).", "one phase's r²SCAN+rVV10 relaxations in our DFT code as a clamped film, with starts and steps from PET-MAD, 3 runs (95 atoms): 140 to 476 s each on 8 vCPUs (AMD EPYC, Intel Xeon).", "r²SCAN+rVV10 relaxations and responses to fields and strains, for 2 phases, in our DFT code (95 atoms): 2,436 s on 16 vCPUs (AMD EPYC 9755).", "the phases relaxed again in r²SCAN, in our DFT code, with steps from PET-MAD (95 atoms): 143 s on 8 vCPUs (Intel Xeon).", "r²SCAN relaxations and responses to fields and strains, for 2 phases, in our DFT code (95 atoms): 1,540 s on 16 vCPUs (Intel Xeon).", "the phases relaxed again in PBEsol, in our DFT code, with steps from PET-MAD (95 atoms): 209 s on 8 vCPUs (Intel Xeon).", "PBEsol relaxations and responses to fields and strains, for 2 phases, in our DFT code (95 atoms): 677 s on 16 vCPUs (AMD EPYC).", "the phases relaxed again in LDA, in our DFT code, with steps from PET-MAD (95 atoms): 109 s on 8 vCPUs (AMD EPYC).", "LDA relaxations and responses to fields and strains, for 2 phases, in our DFT code (95 atoms): 1,015 s on 16 vCPUs (Intel Xeon).", "HSE06 single points in our DFT code, with a search for lower electronic states (95 atoms): 19 s on one H100."]}